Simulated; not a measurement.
{"formula": "FeSc2PuO8", "space_group": "Cmmm", "property": "refractive index and optical absorption", "method": {"name": "r²SCAN+U by independent particles, moved to HSE06's gap, without excitons, local fields, phonons or spin–orbit coupling", "program": "dft", "known_error": "We have no test on magnets, and in our tests on 54 other crystals with direct gaps over 1.2 eV, it missed the refractive index measured below the gap by 3% on average."}, "notes": ["In a magnet one shift for all transitions is crude, and those within an ion's own shell, which colour many such crystals, are missing. With Pu, spin–orbit coupling could lower the edge by anything from almost nothing to about 1.2 eV, and no value from this spectrum is corrected for that. If p, d or f levels of Pu form a band edge, spin–orbit coupling mixes them, which can brighten a weak or forbidden transition, though not one that parity forbids, and can shrink the spread between polarisations. r²SCAN+U misplaces the f levels of Pu, so the transitions from or to them are unreliable.", "Spin–orbit coupling, which is left out, splits a partly filled f shell, and may change the gap and this spectrum markedly.", "The onsets share the error of HSE06's gap. We have no test on such magnets, and in our tests on four magnetic dioxides of actinides HSE06 missed the measured gap by 0.3 eV on average.", "The remaining notes are on the crystal's structure and ground state.", "A partly filled 5f shell has several states in r²SCAN, and a calculation can end in one that is up to 0.1 eV per atom above the lowest, with another gap and another ranking of the magnetic orders.", "r²SCAN puts the filled 5f levels of plutonium too high and the empty ones too low, so the real gap may be much wider than r²SCAN's, as it was by 1.5 to 2 eV in our tests of three dioxides.", "With spin–orbit coupling a gap in r²SCAN+U is usually too narrow, so it needn't be nearer the real one than the gap without.", "r²SCAN+U can choose the wrong magnetic order, or give one to a crystal that really has none."], "caution": "Some of these results are doubtful; see the notes after them.", "structure": {"cell": {"a": 6.588, "b": 6.871, "c": 6.421}, "sites": [["Fe", "2a", 0, 0, 0], ["Sc", "4l", 0, 0.5, 0.2328], ["Pu", "2d", 0, 0, 0.5], ["O", "4g", 0.2944, 0, 0], ["O", "4h", 0.2986, 0, 0.5], ["O", "8n", 0, 0.1888, 0.259]], "relaxed_in": "r²SCAN+U (U = 2.5 eV on Fe)", "starting_structure": "a calculated one from the Alexandria database"}, "values": {"refractive_index_at_long_wavelengths": 2.4, "electronic_permittivity": 5.77, "refractive_index_at_589_nm": 2.64, "refractive_index_at_589_nm_by_polarisation": {"along a": 2.63, "along b": 2.38, "along c": 2.88}, "birefringence_at_long_wavelengths": 0.329, "birefringence_at_589_nm": 0.499, "abbe_number": null, "onset_of_direct_absorption_at_1_per_μm_eV": 2.62, "onset_above_band_gap_eV": 0.1, "onset_of_direct_absorption_at_10_per_μm_eV": 2.66, "direct_absorption_at_589_nm_per_μm": 0, "efficiency_of_an_ideal_solar_cell_0.5_μm_thick_by_direct_absorption_percent": 10.0}, "ground_state": {"method": "r²SCAN+U", "program": "dft", "energy_above_hull_meV_per_atom": 66, "magnetic_order": "antiferromagnetic"}, "notes_on_the_results": {"notes": ["Every transition is moved up by 1.06 eV, which makes the least direct gap 2.56 eV, as in HSE06. The band gap in HSE06 is 2.52 eV, and without phonons nothing is absorbed between the two.", "The transition across r²SCAN+U's least direct gap is forbidden or nearly so: its Kane energy 2|p|²/m is under 0.01 eV. No transition at that point up to 3.0 eV higher has a mean Kane energy of 1 eV.", "Some polarisation reaches 1 per μm at 2.61 eV, and at 2.76 eV all of them do, a spread of 0.16 eV. By axis, it is first reached at 2.68 eV along a, 2.76 eV along b and 2.61 eV along c.", "Up to 10 eV, the mean ε₂, smoothed by 0.1 eV, has peaks of 4.8 at 4.0 eV, 4.4 at 5.2 eV, 5.6 at 6.2 eV and 6.0 at 7.5 eV.", "The mean index rises by 0.4067 from 656 to 486 nm, for an Abbe number of 4.0, which doesn't count, since the crystal absorbs at or near those wavelengths.", "Sunlight (AM1.5G) offers 5.9 mA/cm² above the band gap of 2.52 eV, of which a film 500 nm thick on a mirror, with no reflection at its front, absorbs 4.9. With only the radiative loss of a perfect absorber with that gap, a film's efficiency would be 10.0%.", "The order of its spins splits polarisations that the given structure makes alike, so the spread of the onsets is unsure, and the birefringence may owe something to that order.", "The remaining notes are on the crystal's structure and ground state.", "The ground state's moments on plutonium are the spins alone, without the orbital moments that spin–orbit coupling brings. The real moments on plutonium, and their order, may be quite different, or they may vanish."]}, "run_times": {"this_property": ["HSE06 single point with band energies, 2 runs (24 atoms, 30 k-points, bands at 8 k-points, spin-polarised): 9.4 to 15 min each on 16 vCPUs (Intel Xeon).", "PBEsol+U single point, 2 runs (24 atoms, 12 k-points, spin-polarised): 18 to 24 s each on 4 vCPUs (Intel Xeon).", "PBEsol+U search for the lowest filling of the orbitals (24 atoms, 12 k-points, spin-polarised, light settings): 82 s on 4 vCPUs (Intel Xeon).", "r²SCAN+U single point with independent-particle optics, 2 runs (24 atoms, 128 k-points, spin-polarised): 43 s (1 k-point for the optics, 85 empty bands) and 20 min (120 empty bands, k·p interpolation between the k-points) on 16 vCPUs (Intel Xeon).", "Together these used 12 vCPU-hours."]}}